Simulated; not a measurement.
{"formula": "CaWO4", "space_group": "I4_1/a", "property": "a calculation that gave no result", "of": {"calculation": "a search for hops corrected by DFT", "settings": {"ion": "Ca", "by": "interstitial", "directions": 1}}, "method": {"name": "a search for hops corrected by DFT, for the crystal as relaxed in r²SCAN", "program": "UPET 0.3.1, and the DFT code"}, "notes": ["The remaining notes are on the crystal's structure and ground state.", "In a wide-gap oxide of Ti, V, Nb, Ta, Mo or W, the gap in r²SCAN is typically 0 to 15% below the measured edge of absorption, by our tests."], "structure": {"origin_choice": 2, "cell": {"a": 5.243, "c": 11.342}, "sites": [["Ca", "4a", 0, 0.25, 0.125], ["W", "4b", 0, 0.25, 0.625], ["O", "16f", 0.1533, 0.0086, 0.711]], "relaxed_in": "r²SCAN", "starting_structure": "a measured one from the Crystallography Open Database"}, "ground_state": {"method": "r²SCAN", "program": "dft", "energy_above_hull_meV_per_atom": 0, "magnetic_order": "none"}, "notes_on_the_results": {"notes": ["No barrier is given for interstitial Ca, since one candidate hop's saddle wasn't reached or wasn't sought, and the learned potential's rough energy halfway along it, 0.63 eV in this supercell, leaves open that this hop gives a lower path, once 0.94 eV is allowed for that energy's error. The search ran in the learned potential PET-MAD, in a supercell of 96 atoms that repeats every 10.5 Å, with the crystal's lattice held. The interstitial is made by adding Ca²⁺, against a uniform background charge. As the potential relaxes it in this supercell, without DFT, the interstitial is at (0.50, 0.25, 0.11), with 6 O at 2.17 to 2.32 Å, 2 more O at 2.95 Å, 3 W at 2.95 to 2.99 Å and 3 Ca at 2.98 to 3.23 Å. Energies are counted from the interstitial's lowest form, and the potential's values, in the same supercell, are in brackets. Those values, all of the potential's other figures below and the lengths of the hops come from structures that the potential relaxed and DFT didn't. The hop calculated in r²SCAN is one in which 2 atoms move together, by 2.63 and 2.63 Å, with its saddle at 0.51 eV (0.42). The potential's own energies, on structures that it relaxed and DFT didn't, give 0.42 eV in this supercell. Taken as they stand, DFT's give a path along a, or along a like direction in a separate row at 0.51 eV. That figure is at best an upper limit, and doesn't count as a value. The potential's own figures are also in doubt, since the top of a hop that may decide the barrier changes from 1.82 to 0.04 eV between supercells of 96 and 192 atoms. Within one search, any second potential only recalculates the energies, with no atom moved, and its figures aren't given here.", "The remaining notes are on the crystal's structure and ground state.", "An estimate puts this formula's other structure higher. It rests on a stored DFT result in the DFT code's r²SCAN+rVV10, shifted by a fit to the scale of the DFT code's r²SCAN. Only the shift depends on a structure that a learned potential relaxed."]}, "run_times": {"this_calculation": ["The learned potential PET-MAD, relaxations and nudged elastic bands for an interstitial's hops, then single points of the smaller cell in PET-OMat (97 atoms, at least 10 paths, minima and saddles relaxed again with 193 atoms): 55 min on 16 vCPUs (Intel Xeon).", "The learned potential PET-MAD, finite-difference Hessian to precondition DFT's steps, 2 runs (97 atoms): 3.0 min each on 4 vCPUs (AMD EPYC).", "r²SCAN single point, 4 runs (97 atoms, 1 k-point, charged cell): 30 to 37 s each on 4 vCPUs (AMD EPYC), summing to 2.2 min.", "Together these used 15 vCPU-hours."]}}